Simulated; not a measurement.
{"formula": "MgRuP", "space_group": "Pnma", "property": "relaxed structure and formation energy", "method": {"name": "r²SCAN", "program": "dft", "known_error": "On compounds other than oxides and halides in our tests, it missed measured formation enthalpies by 0.06 eV per atom and volumes by 1.6% on average. Its competing phases and elements may have used any of our builds. Put on one zero, their energies agreed within 0.13 meV per atom in nine of ten, but about one magnetic run in fifty ended in another state."}, "notes": ["A learned potential took the relaxation's first steps, and DFT finished it. No distortion of lower symmetry was looked for, except any that an order of spins or orbitals brings, so the crystal may be unstable against one.", "The hull is built from a list of measured and predicted phases of these elements, in the same method. Most of those were relaxed by a learned potential and then loosely by DFT, which in a few left the potential's cell as it was.", "In our tests the cohesive energies of 22 transition metals missed by 0.4 eV per atom on average, and a compound carries its elements' errors in proportion.", "The states at the Fermi level are averaged over about 0.1 eV.", "The formation energy is relative to hcp Mg, hcp Ru and black P (measured enthalpies usually start from red P or else from white P, which lies higher).", "Our list of phases has no other structure of this formula, so none was compared."], "structure": {"cell": {"a": 6.493, "b": 3.885, "c": 6.942}, "sites": [["Mg", "4c", 0.0172, 0.25, 0.1666], ["Ru", "4c", 0.1523, 0.25, 0.5487], ["P", "4c", 0.2935, 0.25, 0.8683]], "relaxed_in": "r²SCAN", "before_relaxation": {"source": "a calculated one from the Open Quantum Materials Database", "space_group": "Pnma", "cell": {"a": 6.517, "b": 3.915, "c": 6.979}, "sites": [["Mg", "4c", 0.0171, 0.25, 0.1663], ["Ru", "4c", 0.1525, 0.25, 0.5489], ["P", "4c", 0.2932, 0.25, 0.8683]]}}, "values": {"formation_energy_eV_per_atom": -0.694, "energy_above_hull_meV_per_atom": 0, "cohesive_energy_eV_per_atom": 4.49, "band_gap_eV": 0.0, "states_at_fermi_level_per_eV_per_atom": 0.4, "unenhanced_sommerfeld_coefficient_mJ_per_K2_per_mol_of_atoms": 0.95, "density_g_per_cm3": 5.93, "volume_Å3_per_atom": 14.59, "magnetic_order": "none", "dimensions_of_bonding": 3, "is_polar": false, "nearest_neighbours_Å": {"Ru–P": 2.34, "Mg–P": 2.69}, "neighbours": {"Mg": "5 P (2 at 2.69, 1 at 2.74 and 2 at 2.81 Å) and 6 Ru at 2.79 to 3.01 Å", "Ru": "4 P (2 at 2.34 and 2 at 2.40 Å), 6 Mg at 2.79 to 3.01 Å and 2 Ru at 2.85 Å [RuP₄ tetrahedron, angles 99 to 116°]", "P": "4 Ru (2 at 2.34 and 2 at 2.40 Å) and 5 Mg (2 at 2.69, 1 at 2.74 and 2 at 2.81 Å)"}, "shortest_distances_of_other_pairs_Å": {"Mg–Mg": 3.03}, "lowest_mixture_of_other_formulas": [{"formula": "Mg3Ru5P4", "space_group": "Pm", "share_of_atoms": 0.571, "formation_energy_eV_per_atom": -0.641, "structure_is_by_analogy": true}, {"formula": "Mg3P2", "space_group": "Ia-3", "share_of_atoms": 0.238, "formation_energy_eV_per_atom": -0.824, "structure_is_from": "the Materials Project"}, {"formula": "MgRu2P", "space_group": "Cmcm", "share_of_atoms": 0.191, "formation_energy_eV_per_atom": -0.506, "structure_is_from": "Alexandria"}], "energy_above_that_mixture_meV_per_atom": -35}, "notes_on_the_results": {"notes": ["Through its 5 P, Mg shares edges with 6 Mg and 6 Ru, and corners with 8 Mg (Mg–P–Mg 134 to 141°) and 8 Ru. Through its 4 P, Ru shares edges with 6 Mg and 2 Ru, and corners with 8 Mg and 8 Ru (Ru–P–Ru 112 to 126°).", "The relaxed crystal is itself among the listed phases, one from OQMD.", "No lower state came from starting with parallel or opposed spins."]}, "run_times": {"relaxation_and_ground_state": ["The learned potential PET-MAD, first guess at the structure, which DFT may not use (12 atoms): 19 s on 4 vCPUs (Intel Xeon).", "r²SCAN single point, 8 runs (12 atoms): from 9 s (180 k-points, light settings) to 29 s (180 k-points, spin-polarised, light settings) on 4 vCPUs (AMD EPYC), summing to 2.4 min.", "r²SCAN single point, 4 runs: from 7 s (12 atoms, 540 k-points) to 13 s (24 atoms, 96 k-points, spin-polarised, light settings) on 16 vCPUs (AMD EPYC), summing to 41 s.", "r²SCAN relaxation (12 atoms, 224 k-points, 7 steps): 10 s on 16 vCPUs (AMD EPYC).", "r²SCAN single point with band energies (12 atoms, 240 k-points, bands at 238 k-points): 9 s on 16 vCPUs (AMD EPYC).", "Together these used 27 vCPU-minutes."]}}